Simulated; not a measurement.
{"formula": "CeMoO4Cl", "space_group": "Pc", "property": "magnetic ground state among collinear orders", "method": {"name": "r²SCAN+U (U = 1 eV on Ce and 2.7 eV on Mo)", "program": "dft", "known_error": "On oxides and halides of Ce and uranium we have tested it on only two measured magnets, which are too few to give its error."}, "notes": ["The moments are spins alone, and a site's is that within a sphere whose radius is about 0.4 of its atom's shortest bond.", "A label such as Ce1 counts that element's sites, in the structure's order.", "The electrons with a U may settle in several states, and this is the lowest that a search found in this cell. The moment on Ce is the spin alone, without the orbital moment, which opposes the spin and is usually larger.", "In our tests on UO₂, CeO₂ and CeF₃, the gap in r²SCAN+U was about 1 to 3 eV too narrow (against the measured gaps in Chen and Kaltsoyannis, J. Phys. Chem. C 126, 11426, 2022; Lukens et al., Chemical Science, 2023; and Itoh et al., Journal of Luminescence, 2009)."], "caution": "Some of these results are doubtful; see the notes after them.", "values": {"magnetic_order": "ferromagnetic", "kind_of_order_is_decided_in_this_method": false, "net_moment_μB_per_formula_unit": 1.0, "magnetisation_T": 0.11, "site_moments_μB": {"Ce1": 0.95, "Ce2": 0.95}, "list_of_orders": [{"order": "parallel spins", "energy_meV_per_magnetic_atom": 0}, {"order": "spins opposed in none of the Ce1–Ce1 pairs at 4.00 Å, none of the Ce2–Ce2 pairs at 4.00 Å, none of the Ce1–Ce2 pairs at 5.03 Å and all at 6.34 Å", "energy_meV_per_magnetic_atom": 0.0}, {"order": "spins opposed in none of the Ce1–Ce1 pairs at 4.00 Å, none of the Ce2–Ce2 pairs at 4.00 Å, all of the Ce1–Ce2 pairs at 5.03 Å and all at 6.34 Å", "energy_meV_per_magnetic_atom": 0.1}, {"order": "spins opposed in all of the Ce1–Ce1 pairs at 4.00 Å, none of the Ce2–Ce2 pairs at 4.00 Å, half of the Ce1–Ce2 pairs at 5.03 Å and half at 6.34 Å", "energy_meV_per_magnetic_atom": 0.1}]}, "structure": {"cell": {"a": 9.585, "b": 5.846, "c": 7.906, "beta": 90.02}, "sites": [["Ce", "2a", 0, 0.053, 0], ["Ce", "2a", 0.419, 0.4463, 0.2489], ["Mo", "2a", 0.5666, 0.0019, 0.0325], ["Mo", "2a", 0.8526, 0.494, 0.7816], ["O", "2a", 0.4745, 0.2686, 0.5256], ["O", "2a", 0.4811, 0.2619, 0.9672], ["O", "2a", 0.5534, 0.0662, 0.2518], ["O", "2a", 0.6733, 0.5079, 0.2438], ["O", "2a", 0.7459, 0.016, 0.4973], ["O", "2a", 0.8649, 0.4318, 0.0013], ["O", "2a", 0.9391, 0.2311, 0.2757], ["O", "2a", 0.9441, 0.2388, 0.7177], ["Cl", "2a", 0.1876, 0.4852, 0.9961], ["Cl", "2a", 0.2316, 0.0113, 0.2487]], "relaxed_in": "r²SCAN+U (U = 1 eV on Ce and 2.7 eV on Mo)", "starting_structure": "a measured one from the Crystallography Open Database"}, "ground_state": {"method": "r²SCAN+U", "program": "dft", "energy_above_hull_meV_per_atom": 0}, "notes_on_the_results": {"notes": ["By their coarse meshes of k-points, the list's energies can be several meV off.", "The lowest orders that were compared lie within 1 meV per magnetic atom of each other, so in this method the crystal would order only below about 10 K, if at all, unless other pairs of spins couple more strongly.", "The magnetic order is undecided, since the lowest states are too close to rank with confidence. One of them has opposed spins and no net moment, and the values are for another.", "This is the lowest state found from 19 collinear starts. The list's distances and energies, per Ce, are from rougher runs with fewer k-points, on the structure relaxed from parallel spins. The list leaves out further states, from +0.1 up."]}}